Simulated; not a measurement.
{"formula": "Y3CuO6", "space_group": "P-1", "property": "point defect", "of": {"defect": "Y on Cu's site"}, "method": {"name": "HSE06 supercell at one k-point, with the atoms held where r²SCAN left them after a search in PBEsol, and corrected for its size", "program": "VASP 6.6.1, with our DFT code for the band gap and the permittivities, and pydefect 0.10.1 for the correction", "known_error": "This sort of defect wasn't checked systematically, but donors' levels deeper than 0.1 eV were 0.3 eV from measured ones on average, and anion vacancies' 0.5 eV."}, "notes": ["Charges from +2 to −2 were calculated, in a supercell of 60 atoms whose images lie 9.9 Å apart. There, at one mean-value k-point, away from Γ, VASP relaxed 14 defect structures with PBEsol, and then, with r²SCAN, the best at each charge that the defect held. A relaxation stops, often at its first step in the second functional, once it is predicted to gain under 4 meV more in the first or 8 meV in the second, and that gain is counted. One that runs out of steps may have up to 50 meV left. The size correction (after Kumagai and Oba) uses a static permittivity of 12 to 21 by axis.", "An electron that might trap itself beside it wasn't sought. Only the nearest neighbours are listed, so longer bonds may be left out.", "The remaining notes are on the crystal's structure and ground state.", "In our tests on oxides and fluorides of Cu or Ag that is beyond divalent, the gap in r²SCAN was typically 45 to 65% narrower than HSE06's, which may itself be too wide."], "caution": "Some of these results are doubtful; see the notes after them.", "structure": {"cell": {"a": 3.579, "b": 5.394, "c": 6.826, "alpha": 91.11, "beta": 102.29, "gamma": 91.53}, "sites": [["Y", "1a", 0, 0, 0], ["Y", "2i", 0.3908, 0.468, 0.73], ["Cu", "1b", 0, 0, 0.5], ["O", "2i", 0.1236, 0.8049, 0.302], ["O", "2i", 0.1499, 0.2904, 0.388], ["O", "2i", 0.4798, 0.7428, 0.9788]], "relaxed_in": "r²SCAN", "starting_structure": "a calculated one from the Open Quantum Materials Database"}, "values": {"host_band_gap_eV": 2.26, "stable_charges": null, "transition_levels": [{"charges": "+1/0", "above_valence_band_eV": null, "below_conduction_band_eV": null}]}, "ground_state": {"method": "r²SCAN", "program": "our DFT code", "energy_above_hull_meV_per_atom": 20, "magnetic_order": "none"}, "notes_on_the_results": {"notes": ["VASP then ran HSE06 on three of the defect's structures and on the perfect cell, with the atoms held. Those are the states that were stable in r²SCAN or might become so, and the hybrid hasn't tested any other charge. The valence-band top is the perfect cell's highest level, moved by r²SCAN's step from its k-point to the true top, and the gap of 2.3 eV is HSE06's by our DFT code.", "The study in r²SCAN has these doubts. A hole traps itself beside it by 0.69 eV, and in the perfect crystal by at least 0.58 eV, so the defect hardly binds it, and the energy and levels at a charge of +1 aren't counted. The hybrid ran only on its structures, so a level beside a charge of +1 isn't settled here either.", "As the Fermi level rises through the gap, the defect's charge seems to go from +1 to 0. (+1/0) isn't settled, and came out 0.53 eV above the valence-band top and 1.72 eV below the conduction-band bottom. No negative state was found to be stable in the gap.", "Counting from the valence-band top, the study from r²SCAN's energies, in the same gap, has (+1/0) at 0.68 eV. That study's energy at a charge of +1 isn't plain r²SCAN's, whose self-interaction tends to spread a carrier. The trapped hole's energy is taken from its orbital, as calculated in the same structure without that carrier. Not all of that study's levels are settled.", "At a charge of 0, it has 6 O at 2.17 to 2.49 Å, where Cu had 4 O at 1.83 to 1.87 Å, and lies 0.7 Å off the site. At a charge of +1, with one unpaired electron and 80% of the atoms' spin on two O, it has 6 O at 2.16 to 2.50 Å, where Cu had 4 O at 1.83 to 1.87 Å, and lies 0.7 Å off the site.", "At a charge of +2, HSE06 leaves a force of 0.8 eV/Å, net of any in the perfect cell, on an atom of a localised state that misses being stable by 0.07 eV, so that state might gain up to some tenths of an eV by relaxing. With self-interaction taken out, the study in r²SCAN traps a hole 0.68 eV from the valence-band top, at a charge of +1. Methods can differ by half an eV or more on such a carrier, even on one structure."]}, "run_times": {"this_property": ["Our DFT code, r²SCAN single point (10 atoms, 84 k-points): 9 s on 4 vCPUs (AMD EPYC).", "Our DFT code, HSE06 single point with band energies (10 atoms, 128 k-points, bands at 1 k-point): 2.6 min on 16 vCPUs (AMD EPYC).", "Our DFT code, r²SCAN single point with band energies (10 atoms, 144 k-points, bands at 4 k-points): 10 s on 4 vCPUs (AMD EPYC).", "Our DFT code, r²SCAN DFPT Γ-point phonons, permittivity and Born charges with their ground state (10 atoms, 192 k-points, further k-points of its own for the field's response): 38 s on 16 vCPUs (Intel Xeon).", "pydefect, finite-size charge corrections, 20 runs: 2 to 5 s each on 4 vCPUs, summing to 57 s.", "Its runs, timed or not, include those on the perfect crystal, and the semilocal search for the defect's structures."]}}